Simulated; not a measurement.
{"formula": "Sc2Mg3Zr2", "space_group": "Cmmm", "property": "optical response and colour of a metal", "method": {"name": "r²SCAN", "program": "dft", "known_error": "In our tests on 21 metals, its reflectance near 633 nm missed the measured one by 4 percentage points in the median, but by 19 to 28 in copper, TiN and AuAl₂, and in an earlier test by 38 in VN."}, "notes": ["The spectrum is that of independent particles, without local fields or spin–orbit coupling. The free electrons' damping isn't calculated, but taken as 0.1 eV. The transitions between bands are smeared by 0.1 eV, and their lifetimes, which would smooth peaks and dips, are left out.", "A reflectance is a flat surface's at normal incidence, and the colour is that of its mirror reflection in daylight. They and ε are means over polarisations. The film is free-standing and has that mean ε, and the sunlight is AM1.5G. The sphere is far smaller than the wavelength, and a value for a range is a mean over photon energy.", "The lowest plasmon is taken as the first energy at which ε₁ rises through zero with an ε₂ under 2, or under 5 if that zero is sharp. The strongest peak of energy loss can lie far higher. Over 8 eV ε₁ often grazes zero, so the plasmon can be many eV wide, and another zero could have counted. Its energy hasn't been tested against measurement."], "values": {"unscreened_plasma_energy_of_free_electrons_eV": 3.12, "least_unscreened_plasma_energy_over_polarisations_eV": 2.26, "polarisation_of_plasmon_and_onset": "along a", "lowest_plasmon_eV": 13.34, "interband_onset_eV": null, "reflectance_percent": {"450 nm": 68, "550 nm": 68, "633 nm": 69, "650 nm": 69}, "permittivity_at_633_nm": {"ε1": -14, "ε2": 27}, "interband_ε2": {"0.5 eV": 97, "0.75 eV": 55, "1 eV": 48, "1.25 eV": 41, "1.5 eV": 40, "2 eV": 25, "3 eV": 11, "5 eV": 3.3}, "plasmonic_quality_−ε1/ε2_at_633_nm": 0.51, "colour_CIELAB": {"L*": 86, "a*": 1, "b*": 0, "C*": 1}, "sunlight_absorbed_by_an_opaque_piece_percent": 32, "daylight_through_a_10_nm_film_percent": 18, "width_of_hyperbolic_range_eV": 0.0, "absorption_of_a_small_sphere_in_water_um2_per_um3": {"400 to 700 nm": 13, "700 to 1350 nm": 3.6}, "mean_interband_ε2_from_800_to_2500_nm": 52}, "structure": {"cell": {"a": 3.201, "b": 32.366, "c": 3.178}, "sites": [["Sc", "4i", 0, 0.14, 0], ["Mg", "2a", 0, 0, 0], ["Mg", "4j", 0, 0.4329, 0.5], ["Zr", "4j", 0, 0.292, 0.5]], "relaxed_in": "r²SCAN", "starting_structure": "a calculated one from the Alexandria database"}, "ground_state": {"method": "r²SCAN", "program": "dft", "energy_above_hull_meV_per_atom": 94, "magnetic_order": "none"}, "notes_on_the_results": {"notes": ["The free electrons' plasma energy is 3.12 eV (3.6 along a, 2.3 along b and 3.3 along c). The plasmon is given for light polarised along a, where the crystal conducts best. With the transitions between bands, the lowest plasmon lies at 13.34 eV, where that polarisation's ε₁ rises through zero and ε₂, with the free electrons' part, is 0.34.", "Up to 8 eV, the mean ε₂ of the transitions between bands has a local peak of 2.0 at 7.4 eV. For light polarised along a, the ε₂ of the transitions between bands is already over 1 at 0.3 eV, the lowest energy that is looked at, so no onset is given. A clear window, in which it stays under 1 just above the plasmon, is looked for only where the plasmon lies under 5 eV.", "At 633 nm, depending on the polarisation, it reflects 69% along a, 72% along b and 65% along c, a contrast of 8 points by the unrounded values.", "The absorption of a small sphere of it in water has no strong, clear peak between 0.5 and 5 eV, but rises to 155 μm² per μm³ by 5 eV. The sphere's plasmon needs ε₁ near −3.5 and a small ε₂.", "From 0.3 eV, the lowest energy that is looked at, to 1.62 eV, ε₁ is negative for one polarisation and positive for another. But to count as hyperbolic it has to be larger in size than ε₂ in both, and no such range is 0.05 eV wide. Within that stretch it comes nearest at 0.47 eV, where ε is −28 + 135i along a, 33 + 90i along b and −42 + 108i along c."]}, "run_times": {"this_property": ["r²SCAN single point with independent-particle optics (7 atoms, 360 k-points, 180-point k-mesh for the optics, 106 bands, k·p interpolation between the k-points): 52 s on 4 vCPUs (AMD EPYC)."]}}